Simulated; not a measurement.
{"formula": "MnPt2Au", "space_group": "P4/mmm", "property": "magnetic moments under pressure", "method": {"name": "r²SCAN, from cells of slightly less and more volume with the shape and atoms relaxed, at 0 K", "program": "dft", "known_error": "In our tests of r²SCAN on three strongly magnetic metals, the net moment's fall with pressure was within 12% of the measured one in two of them, but three times too small in YFe₂, and in 29 crystals whose d ln m/d ln V was 1 or more, another meta-GGA found no magnetic order in half, and typically differed by a factor of two in the rest."}, "notes": ["The values leave out spin–orbit coupling.", "The remaining notes are on the crystal's structure and ground state.", "r²SCAN can give a metal moments that are too large, or that the real one lacks, and can choose the wrong order."], "caution": "The crystal's structure or ground state is in some doubt; see the notes after the results.", "structure": {"cell": {"a": 3.978, "c": 3.934}, "sites": [["Mn", "1a", 0, 0, 0], ["Pt", "2e", 0, 0.5, 0.5], ["Au", "1c", 0.5, 0.5, 0]], "relaxed_in": "r²SCAN", "starting_structure": "a calculated one from the Alexandria database"}, "values": {"log_moment_slope_with_log_volume": 0.14, "hydrostatic_bulk_modulus_GPa": 196}, "ground_state": {"method": "r²SCAN", "program": "dft", "energy_above_hull_meV_per_atom": 38, "magnetic_order": "ferromagnetic", "kind_of_order_is_decided_in_this_method": false}, "notes_on_the_results": {"notes": ["With 2% less and more volume (steps of 0.02 in ln V), and the shape and atoms relaxed, in the same magnetic order, the pressure changes by +4.14 and −3.71 GPa, which is a bulk modulus of 196 GPa. Each 1% of volume changes a by 0.33% and c by 0.34%.", "The integral of the spin density's size, which is 1.21 μB per atom, changes by −0.29% when squeezed and by +0.28% when stretched, so d ln m/d ln V is 0.14. The net moment changes by −0.010 and +0.011 μB per formula unit.", "The remaining notes are on the crystal's structure and ground state.", "The magnetic order is undecided, since the lowest states are too close to rank with confidence."]}, "run_times": {"this_property": ["r²SCAN relaxation in a fixed cell, 7 runs (4 atoms, 3,380 k-points, spin-polarised, 1 step): 8 to 24 s each on 16 vCPUs, summing to 94 s."]}}